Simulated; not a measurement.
{"formula": "Sr2InTaO6", "space_group": "C2/m", "property": "point defect", "of": {"defect": "Co on Ta's site"}, "method": {"name": "r²SCAN supercell at one k-point, searched from several starting structures in PBEsol, relaxed in VASP, given its energies by single points in our DFT code, corrected for its size, and set against HSE06's band edges", "program": "VASP 6.6.1 for the supercells' structures, with our DFT code for their energies, our DFT code for the band edges and the permittivity, and pydefect 0.10.1 for the correction", "known_error": "Twenty-nine levels of Ti to Cu, nearly all in tetrahedral semiconductors, were 0.2 eV from measured ones on average, but both in gaps of over 3.5 eV were 0.8 too high; formation energies were 0.5 eV off for Schottky and Frenkel pairs, nearly all in halides, and a like calculation of neutral oxygen vacancies was 0.8 eV off. All those tests but the oxygen vacancies' had VASP's energies for the supercells, and not our DFT code's. The cells weren't relaxed again in our DFT code, which would usually change the energies only slightly. A capture's relaxation and emission peak are more sensitive to that."}, "notes": ["Charges from +4 to −4 were calculated, in a supercell of 60 atoms whose images lie 9.9 Å apart. There, at one mean-value k-point, away from Γ, VASP relaxed 44 defect structures with PBEsol, and then, with r²SCAN, the best at each charge that the defect held. A relaxation stops, often at its first step in the second functional, once it is predicted to gain under 4 meV more in the first or 8 meV in the second, and that gain is counted. One that runs out of steps may have up to 50 meV left. The size correction (after Kumagai and Oba) uses a static permittivity of 18 to 32 by axis.", "The remaining notes are on the crystal's structure and ground state.", "In a wide-gap oxide of Ti, V, Nb, Ta, Mo or W, the gap in r²SCAN is typically 0 to 15% below the measured edge of absorption, by our tests."], "caution": "Some of these results are doubtful; see the notes after them.", "structure": {"cell": {"a": 9.923, "b": 5.746, "c": 5.785, "beta": 125.39}, "sites": [["Sr", "4i", 0.2495, 0, 0.7412], ["In", "2a", 0, 0, 0], ["Ta", "2d", 0, 0.5, 0.5], ["O", "4i", 0.261, 0, 0.1848], ["O", "8j", 0.0415, 0.2585, 0.3029]], "relaxed_in": "r²SCAN", "starting_structure": "a calculated one from the Materials Project"}, "values": {"host_band_gap_eV": 5.72, "stable_charges": [3, 2, 1, 0, -1, -2, -3], "transition_levels": [{"charges": "+3/+2", "above_valence_band_eV": 0.7, "below_conduction_band_eV": 5.02}, {"charges": "+2/+1", "above_valence_band_eV": 0.74, "below_conduction_band_eV": 4.98}, {"charges": "+1/0", "above_valence_band_eV": 1.04, "below_conduction_band_eV": 4.69}, {"charges": "0/-1", "above_valence_band_eV": 1.76, "below_conduction_band_eV": 3.96}, {"charges": "-1/-2", "above_valence_band_eV": 2.62, "below_conduction_band_eV": 3.11}, {"charges": "-2/-3", "above_valence_band_eV": 3.81, "below_conduction_band_eV": 1.92}], "formation_energy_with_fermi_level_at_valence_band_top_eV": {"+3": -0.76, "+2": -0.06, "+1": 0.68, "0": 1.72, "-1": 3.48, "-2": 6.09, "-3": 9.9, "-4": 15.77}, "formation_energy_with_fermi_level_in_mid_gap_eV": 0.37, "growth_for_these_energies": {"favours_the_defect": "most", "chemical_potentials_from_elements_at_0_K_eV": {"Co": -1.92, "Ta": -9.86}, "in_equilibrium_with": ["O₂ gas at 1000 K and 1 bar", "solid SrIn₂O₄ from the Materials Project", "solid Sr₃CoInO₆ (structure by analogy)", "solid Sr₅Co₄O₁₂ from the Materials Project"]}, "unpaired_electrons": {"+3": 5, "+2": 4, "+1": 3, "0": 2, "-1": 1, "-2": null, "-3": 3}, "capture_of_a_carrier": {"charge_before": -1, "captures": "electron", "zero_phonon_line_eV": 3.11, "relaxation_energy_eV": 0.71, "mean_phonon_energy_meV": 72, "huang_rhys_factor": 9.8, "classical_barrier_to_nonradiative_capture_eV": 2.01, "emission_peak_if_radiative_eV": 2.39, "emission_width_at_300_K_eV": 0.57}}, "ground_state": {"method": "r²SCAN", "program": "our DFT code", "energy_above_hull_meV_per_atom": 0, "magnetic_order": "none"}, "notes_on_the_results": {"notes": ["Aligned by the mean electrostatic potential, HSE06's valence-band top lies 0.75 eV below r²SCAN's, and its conduction-band bottom 0.30 eV above r²SCAN's, whose gap is 4.67 eV with the supercell's settings. These values leave out spin–orbit coupling, which narrows the ground state's gap by 0.02 eV. Unless it is said below, a deep level stays put while those edges move, so its depth changes by that edge's shift.", "The formation energies and levels are from single points in our DFT code with r²SCAN, at the same k-point, on the structures that VASP relaxed: the perfect cell's and the defect's at charges of +4, +3, +2, +1, 0, −1, −2, −3 and −4. The elements' energies are our DFT code's too, as the chemical potentials are. The structures, the spins, the orbitals that decide which states count and the relaxation that follows a capture are VASP's. So are r²SCAN's own gap and band edges above, and the energy by which the perfect crystal traps a carrier, which therefore compares only roughly with the energies here.", "At a charge of −2, it has 6 O at 1.96 Å, where Ta had 6 O at 1.99 Å. At a charge of −3, with three unpaired electrons and 88% of the atoms' spin on one Co, it has 6 O at 2.07 to 2.10 Å, where Ta had 6 O at 1.99 Å. At a charge of −1, with one unpaired electron and 92% of the atoms' spin on one Co, it has 6 O at 1.92 Å, where Ta had 6 O at 1.99 Å. At a charge of 0, with two unpaired electrons and 83% of the atoms' spin on one Co, it has 6 O at 1.86 to 1.91 Å, where Ta had 6 O at 1.99 Å. At a charge of +1, with three unpaired electrons and 71% of the atoms' spin on one Co, it has 6 O at 1.83 to 1.90 Å, where Ta had 6 O at 1.99 Å.", "At a charge of −1 the defect can capture an electron from the conduction-band bottom, which frees 3.11 eV. The atoms then move, by 1.4 amu^½ Å in mass-weighted distance, and give 0.71 eV to phonons, so the emission peaks at 2.39 eV. Of that relaxation, 0.41 eV is the correction for the cell's size, mostly for the ions' polarisation beyond it. The motion and its forces are only those within the cell. By the forces that set off that motion, the phonons' mean energy is 72 meV, and so the Huang–Rhys factor is 9.8. That makes the band 0.54 eV wide at half its height in the cold, and 0.57 eV at 300 K. The two states' parabolas cross 2.0 eV up, which is the classical barrier to capture without light. Any error in HSE06's gap passes into these energies. Stiff modes rule the phonons' mean energy, so the Huang–Rhys factor is a lower bound. This isn't the light of a transition within Co's own d or f shells, which wasn't calculated. The electron is taken from its band's edge, though by this method it first traps itself in this crystal, by 0.34 eV, which would lower the zero-phonon line by as much. In our tests in GaN, this method's emission peaks were 0.15 to 0.9 eV too low.", "Where Co has a partly filled d or f shell, its levels are less sure, since r²SCAN misplaces such a shell. The spin isn't settled, since with four unpaired electrons the charge of −2 lies only about 0.14 eV higher than with none.", "With the Fermi level at the valence-band top, the formation energy is 0.86 eV at a charge of +4. By these runs that charge is never stable, and in a larger cell the defect may not keep it.", "O₂ is taken as no richer than at 1000 K and 1 bar, and all else is at 0 K. With the Fermi level less than 0.25 eV above the valence-band top, or less than 2.68 eV below the conduction-band bottom, its energy is below zero, so it would form until it had pushed the Fermi level back.", "The size correction reaches 1.6 eV, so the energy at a charge of −4 is less sure. The level (+3/+2) lies inside r²SCAN's own valence band, and would leave the gap if it moved with that edge to HSE06's. The level (+2/+1) lies inside r²SCAN's own valence band, and would leave the gap if it moved with that edge to HSE06's. By this method, the last hole at a charge of +3 and +2 is bound hardly more deeply, if at all, than one that traps itself in the perfect crystal, which gains 0.60 eV with its self-interaction avoided. So it may belong or pass to the host, and those charges may not be stable. The charge +2 is stable by only 0.02 eV, which is within this method's error, so it may not be stable at all. Its structure at a charge of +3 and +2 isn't described here, and may differ by bonds that are broken or made. Only the nearest neighbours are listed, so longer bonds may be left out. In such a compound of Ta, HSE06's gap may be too wide as well as too narrow, and the levels' depths err with it. The edges' error also passes into the formation energies of charged states, and of those with a shallow or localised carrier.", "Another form of this crystal is 4 meV per atom lower, so this one may be unstable to a distortion that this supercell can't hold."]}, "run_times": {"this_property": ["Our DFT code, r²SCAN single point, 11 runs: from 10 s (10 atoms, 4×4×4 k-mesh) to 98 s (60 atoms, 1 k-point, spin-polarised) on 4 vCPUs, summing to 7.7 min.", "Our DFT code, HSE06 single point with band energies (10 atoms, 48 k-points, bands at 4 k-points): 37 s on 16 vCPUs (AMD EPYC).", "Our DFT code, r²SCAN single point with band energies (10 atoms, 5×5×5 k-mesh, bands at 4 k-points): 11 s on 4 vCPUs (AMD EPYC).", "Our DFT code, r²SCAN DFPT Γ-point phonons, permittivity and Born charges with their ground state (10 atoms, 4×4×4 k-mesh, further k-points of its own for the field's response): 16 s on 16 vCPUs (AMD EPYC).", "pydefect, finite-size charge corrections, 55 runs: 2 to 4 s each on 4 vCPUs, summing to 2.5 min.", "Its runs, timed or not, include those on the perfect crystal, and any on an element, but not those behind its hull of competing phases."]}}